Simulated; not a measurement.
{"formula": "CaSn2N2", "space_group": "R-3m", "property": "band gap under pressure", "method": {"name": "r²SCAN+rVV10, from cells of slightly less and more volume with the shape and atoms relaxed, at 0 K", "program": "dft", "known_error": "In our tests of r²SCAN on nine mostly stiff crystals without moments, the gap's dE/d ln V was on average 1.0 eV from the measured one and its dE/dP 7 meV per GPa, though a soft crystal's error per GPa can be many times that."}, "notes": ["Its molecules, chains or layers are only weakly bound to one another, so the modulus, and any slope per GPa, is rough.", "The slopes leave out spin–orbit coupling, which can change them.", "The remaining notes are on the crystal's structure and ground state.", "The gap in r²SCAN+rVV10 is typically 20 to 30% too narrow, by our tests."], "values": {"gap_slope_with_pressure_meV_per_GPa": -143, "gap_slope_with_log_volume_eV": 4.78, "least_direct_gap_slope_with_log_volume_eV": 3.6, "hydrostatic_bulk_modulus_GPa": 33.4}, "structure": {"cell": {"a": 3.344, "c": 28.279}, "sites": [["Ca", "3a", 0, 0, 0], ["Sn", "6c", 0, 0, 0.2356], ["N", "6c", 0, 0, 0.3873]], "relaxed_in": "r²SCAN+rVV10", "starting_structure": "a calculated one from the Alexandria database"}, "ground_state": {"method": "r²SCAN+rVV10", "program": "dft", "energy_above_hull_meV_per_atom": 98, "band_gap_eV": 1.46, "band_gap_with_spin_orbit_eV": 1.46, "magnetic_order": "none"}, "notes_on_the_results": {"notes": ["With 2% less and more volume (steps of 0.02 in ln V), and the shape and atoms relaxed, the pressure changes by +0.75 and −0.59 GPa, which is a bulk modulus of 33.4 GPa. Each 1% of volume changes a by 0.09% and c by 0.81%.", "The r²SCAN+rVV10 gap changes by −97 meV when squeezed and by +94 meV when stretched, so dE/d ln V is 4.78 eV and dE/dP is −143.2 meV per GPa.", "The least direct gap changes by −70 meV when squeezed and by +74 meV when stretched, so its dE/d ln V is 3.60 eV and its dE/dP is −107.7 meV per GPa."]}, "run_times": {"this_property": ["r²SCAN+rVV10 relaxation in a fixed cell, 5 runs (5 atoms, 432 k-points): from 8 s (1 step) to 14 s (3 steps) on 4 vCPUs (AMD EPYC), summing to 55 s.", "r²SCAN+rVV10 single point with band energies, 3 runs (5 atoms, 98 k-points): from 4 s (bands at 39 k-points) to 4 s (bands at 36 k-points) on 4 vCPUs (AMD EPYC), summing to 12 s.", "Together these used 4.5 vCPU-minutes."]}}